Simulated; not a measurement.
{"formula": "HfCo4As2", "space_group": "P4_2/mnm", "property": "Bader charges", "method": {"name": "r²SCAN, with Bader's analysis of the density", "program": "our DFT code", "known_error": "In our tests on over 100 crystals, our DFT code's and VASP's mean charges of an element differed by 0.01 e in the median, and by about 0.3 e at most, in perchlorates, where our DFT code's match a calculation with all the electrons."}, "notes": ["A Bader charge is not an oxidation state: in a salt it's usually smaller, and in an alloy it also counts how the atoms share the space.", "Our own script averages the atoms' charges, and gives any maximum of the density on a bond between two like atoms of a non-metal or metalloid to those atoms.", "Electrons between the atoms, as in an electride, count as an atom's unless the density has a maximum there.", "The values leave out spin–orbit coupling.", "The remaining notes are on the crystal's structure and ground state.", "r²SCAN puts the magnetic metals Cr, Fe and Co too low in energy beside many of their compounds, so one that has been made can seem unstable, most of all where that element is among its competing phases.", "r²SCAN can give a metal moments that are too large, or that the real one lacks, and can choose the wrong order."], "caution": "The crystal's structure or ground state is in some doubt; see the notes after the results.", "values": {"mean_charges_e": {"Hf": 1.74, "Co": 0.03, "As": -0.92}, "mean_basin_volumes_Å3": {"Hf": 13.7, "Co": 11.2, "As": 16.9}}, "structure": {"cell": {"a": 7.002, "c": 3.754}, "sites": [["Hf", "2a", 0, 0, 0], ["Co", "8i", 0.15, 0.5897, 0], ["As", "4f", 0.286, 0.286, 0]], "relaxed_in": "r²SCAN", "starting_structure": "a calculated one, made by putting other elements into a structure from the Materials Project or the Crystallography Open Database and relaxing it with the learned potential PET-OMat"}, "ground_state": {"method": "r²SCAN", "program": "our DFT code", "energy_above_hull_meV_per_atom": 73, "magnetic_order": "antiferromagnetic"}, "notes_on_the_results": {"notes": ["The remaining notes are on the crystal's structure and ground state.", "In its magnetic order, a distortion strains the crystal by up to 0.8% and shifts atoms by up to 0.02 Å, which is averaged out in the structure that is given."]}, "run_times": {"this_property": ["Our DFT code, r²SCAN single point with Bader charges (28 atoms, 252 k-points, spin-polarised): 2.4 min on 16 vCPUs (AMD EPYC)."]}}